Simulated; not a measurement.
{"formula": "Rb2Pm2US6", "space_group": "C2/m", "property": "effective masses", "method": {"name": "r²SCAN+rVV10 without spin–orbit coupling or phonons, as the bare bands' conductivity masses, averaged over each edge's carriers at 300 K", "program": "Our DFT code and BoltzTraP2 26.3.1"}, "notes": ["A carrier's mass is the harmonic mean over directions.", "The distance to the next band is the least at one k-point, among the states within 0.1 eV of the edge.", "The masses are averaged over magnetic domains.", "Real 4f levels, which are left out, can lie within the gap, and then take the place of a band edge.", "The moments are held in their order, which a real crystal may have lost at 300 K. Another order, even of nearly the same energy, can halve or double a heavy mass.", "Values are capped at 50 mₑ. A heavier mass is only rough, and the interpolation's noise can make it far too light.", "In reality an actinide's 5f bands are much changed by spin–orbit coupling and by correlation, which are left out, so the figures for any edge that is made of them are only a rough guide.", "The remaining notes are on the crystal's structure and ground state.", "Pm is calculated as trivalent, with its 4f electrons held in the core, so their moment and levels are left out. Its PAW file is pslibrary's, regenerated with an added f projector that was set by agreement with VASP.", "A partly filled 5f shell has several states in r²SCAN, and a calculation can end in one that is up to 0.1 eV per atom above the lowest, with another gap and another ranking of the magnetic orders.", "The ground state's moments on uranium are the spins alone, without the orbital moments that spin–orbit coupling brings. The real moments on uranium, and their order, may be quite different, or they may vanish.", "r²SCAN puts the filled 5f levels of uranium too high and the empty ones too low, so the real gap may be much wider than r²SCAN's.", "r²SCAN+rVV10 can choose the wrong magnetic order, or give one to a crystal that really has none."], "caution": "Some of these results are doubtful; see the notes after them.", "structure": {"cell": {"a": 7.139, "b": 12.251, "c": 8.083, "beta": 107.28}, "sites": [["Rb", "4g", 0, 0.1701, 0], ["Pm", "4h", 0, 0.3347, 0.5], ["U", "2c", 0, 0, 0.5], ["S", "4i", 0.2563, 0, 0.3078], ["S", "8j", 0.2257, 0.162, 0.6912]], "relaxed_in": "r²SCAN+rVV10", "starting_structure": "a calculated one from the Alexandria database"}, "values": {"electron_mass_mₑ": 23, "electron_masses_by_direction_mₑ": {"along a": 12, "along b": 23, "normal to the ab plane": "over 50"}, "electron_density_of_states_mass_mₑ": 12, "effective_density_of_conduction_states_at_300_K_per_cm3": 1e+21, "distance_to_the_next_conduction_band_of_its_spin_eV": 0.19, "hole_mass_mₑ": "over 50", "hole_masses_by_direction_mₑ": {"along b": 40, "at 2° from a": "over 50", "at 2° from the normal to the ab plane": "over 50"}, "hole_density_of_states_mass_mₑ": 22, "effective_density_of_valence_states_at_300_K_per_cm3": 2.5e+21, "distance_to_the_next_valence_band_of_its_spin_eV": 0.0}, "ground_state": {"method": "r²SCAN+rVV10", "program": "our DFT code", "energy_above_hull_meV_per_atom": 21, "magnetic_order_without_4f_moments": "antiferromagnetic", "kind_of_order_is_decided_in_this_method": false}, "notes_on_the_results": {"notes": ["Electrons: 12.5 mₑ along a, 22.9 along b and 140 normal to the ab plane, with a harmonic mean of 22.9. Their density-of-states mass, with all bands and valleys, is 11.6 mₑ. At the edge's own wavevector, the next band of its spin lies 0.27 eV higher. Among the states within 0.1 eV of the edge, that vertical distance falls to about 0.19 eV.", "Holes: 40.5 mₑ along b, 61 at 2° from a and 230 at 2° from the normal to the ab plane, with a harmonic mean of 66. Their density-of-states mass, with all bands and valleys, is 21.8 mₑ. At the edge's own wavevector, the next band of its spin lies 0.13 eV lower. Among the states within 0.1 eV of the edge, that vertical distance falls to zero.", "The gap of these bands, 0.94 eV, is well under HSE06's, 2.77, so their edges may be other states than the real ones, or have other shapes.", "The magnetic cell is twice as large as the crystal's primitive cell. That folds the bands, so the next band can be the same one, brought from another wavevector.", "The remaining notes are on the crystal's structure and ground state.", "The magnetic order is undecided, since the lowest states are too close to rank with confidence.", "A further run in VASP shows that spin–orbit coupling may open, close or invert a gap in the ground state."], "on_the_method": {"known_error": "We have no test on magnets or on bands as narrow as its electrons' and holes', whose masses depend strongly on the functional, and whose real carriers often hop as small polarons."}}, "run_times": {"this_property": ["Our DFT code, r²SCAN+rVV10 single point with band energies, 5 runs (22 atoms, 72 k-points, spin-polarised): from 2.2 min (bands at 46 k-points) to 4.7 min (bands at 320 k-points) on 16 vCPUs (Intel Xeon), summing to 19 min.", "BoltzTraP2, band interpolation and Boltzmann transport (22 atoms, 10 bands, 177 irreducible k-points): 3 s on 4 vCPUs (Intel Xeon).", "Together these used 5.0 vCPU-hours."]}}